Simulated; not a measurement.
{"formula": "BaLa2MnN4", "space_group": "Cmcm", "property": "phonon spectrum", "method": {"name": "harmonic phonons by finite displacements in r²SCAN", "program": "Our DFT code for the forces and phonopy 4.13 for the interpolation, with our own scripts for the force constants and sums", "known_error": "In our tests of r²SCAN, 11 of 136 crystals with a measured structure had an imaginary mode, and in 7 crystals whose lowest mode was at 20i to 73i cm⁻¹, VASP's lay within 9 cm⁻¹ of it."}, "notes": ["The force constants are from frozen waves at 6 distinct wavevectors, on a superlattice that is at least 7 Å across. The softest waves were calculated again with more k-points.", "The electrons are smeared by 0.15 eV, which weakens any anomaly that comes from the Fermi surface.", "The zone's boundary is listed only where a wave doubles the cell.", "The k-points can move a metal's low modes far: in our tests a denser mesh raised one by half in one metal, and made a large imaginary one real in another.", "The dispersion's lines are in the reciprocal axes of the conventional cell, and run from Γ up to the wave that doubles the primitive cell. A point with * is interpolated, which is least sure for the lowest branches, and can make a real mode imaginary. On a superlattice under 10 Å across, a low mode with * can be off by half or more, as one was in our test of HfVGe.", "A negative frequency is an imaginary one.", "Wavevectors q are in the reciprocal axes of the conventional cell. After ≡ comes the shortest equivalent one.", "The remaining notes are on the crystal's structure and ground state.", "r²SCAN can give a metal moments that are too large, or that the real one lacks, and can choose the wrong order."], "caution": "Some of these results are doubtful; see the notes after them.", "structure": {"cell": {"a": 3.649, "b": 12.62, "c": 12.32}, "sites": [["Ba", "4c", 0, 0.1001, 0.25], ["La", "8f", 0, 0.3693, 0.0422], ["Mn", "4c", 0, 0.819, 0.25], ["N", "4a", 0, 0, 0], ["N", "4c", 0, 0.3815, 0.25], ["N", "8f", 0, 0.2601, 0.6291]], "relaxed_in": "r²SCAN", "starting_structure": "a calculated one from the Alexandria database"}, "values": {"has_imaginary_modes": true, "most_imaginary_frequency_cm-1": -35, "most_imaginary_at": "Γ", "highest_frequency_cm-1": 693, "optical_frequencies_at_gamma_cm-1": [-35, 66, 67, 69, 70, 74, 80, 81, 87, 102, 111, 122, 131, 148, 157, 157, 161, 174, 179, 187, 207, 210, 237, 247, 248, 261, 268, 271, 272, 285, 297, 303, 338, 339, 378, 385, 407, 410, 433, 434, 489, 590, 640, 672, 693], "frequencies_at_zone_boundary_cm-1": {"q = (1, 0, 0) ≡ (0, 1, 0)": [-29, 46, 50, 62, 67, 73, 77, 79, 79, 80, 84, 89, 94, 114, 116, 125, 150, 158, 160, 161, 163, 175, 202, 211, 212, 238, 242, 242, 264, 269, 273, 273, 284, 287, 302, 333, 340, 349, 383, 410, 416, 455, 460, 467, 598, 643, 647, 683], "q = (1/2, 1/2, 0)": [-21, 65, 67, 68, 91, 92, 97, 98, 107, 113, 114, 122, 125, 136, 136, 144, 154, 157, 158, 170, 171, 182, 202, 225, 230, 232, 252, 257, 263, 265, 275, 286, 295, 303, 316, 316, 345, 357, 358, 365, 410, 413, 437, 459, 560, 576, 628, 636], "q = (1, 0, 1/2) ≡ (0, 1, 1/2)": [10, 10, 53, 53, 75, 75, 76, 76, 82, 82, 90, 90, 106, 106, 124, 124, 148, 148, 162, 162, 166, 166, 205, 205, 230, 230, 241, 241, 263, 263, 269, 269, 294, 294, 318, 318, 337, 337, 406, 406, 434, 434, 461, 461, 615, 615, 672, 672], "q = (0, 0, 1/2)": [25, 25, 39, 39, 50, 50, 70, 70, 79, 79, 88, 88, 97, 97, 131, 131, 146, 146, 159, 159, 179, 179, 197, 197, 231, 231, 242, 242, 259, 259, 265, 265, 296, 296, 338, 338, 338, 338, 407, 407, 414, 414, 467, 467, 611, 611, 686, 686], "q = (1/2, 1/2, 1/2)": [40, 40, 70, 70, 92, 92, 103, 103, 114, 114, 119, 119, 130, 130, 142, 142, 157, 157, 168, 168, 180, 180, 217, 217, 226, 226, 260, 260, 270, 270, 285, 285, 298, 298, 316, 316, 355, 355, 361, 361, 410, 410, 447, 447, 578, 578, 631, 631]}, "dispersion_cm-1": {"(ζ, 0, 0)": {"ζ = 0": [-35, 0, 0, 0, 66, 67, 69, 70, 74, 80, 81, 87, 102, 111, 122, 131, 148, 157, 157, 161, 174, 179, 187, 207, 210, 237, 247, 248, 261, 268, 271, 272, 285, 297, 303, 338, 339, 378, 385, 407, 410, 433, 434, 489, 590, 640, 672, 693], "ζ = 1/2*": [-21, 64, 67, 70, 78, 92, 96, 99, 104, 114, 115, 122, 128, 138, 143, 144, 151, 159, 160, 163, 173, 185, 194, 217, 232, 243, 252, 260, 262, 263, 272, 282, 299, 303, 316, 316, 345, 352, 364, 367, 410, 413, 437, 460, 547, 588, 621, 642], "ζ = 1": [-29, 46, 50, 62, 67, 73, 77, 79, 79, 80, 84, 89, 94, 114, 116, 125, 150, 158, 160, 161, 163, 175, 202, 211, 212, 238, 242, 242, 264, 269, 273, 273, 284, 287, 302, 333, 340, 349, 383, 410, 416, 455, 460, 467, 598, 643, 647, 683]}, "(0, ζ, 0)": {"ζ = 0": [-35, 0, 0, 0, 66, 67, 69, 70, 74, 80, 81, 87, 102, 111, 122, 131, 148, 157, 157, 161, 174, 179, 187, 207, 210, 237, 247, 248, 261, 268, 271, 272, 285, 297, 303, 338, 339, 378, 385, 407, 410, 433, 434, 489, 590, 640, 672, 693], "ζ = 1/2*": [-26, 28, 32, 60, 64, 70, 76, 77, 78, 78, 82, 83, 98, 99, 119, 143, 150, 158, 163, 165, 167, 188, 194, 208, 210, 237, 245, 246, 263, 265, 266, 273, 287, 296, 301, 336, 339, 352, 381, 405, 419, 440, 451, 482, 594, 642, 659, 688], "ζ = 1": [-29, 46, 50, 62, 67, 73, 77, 79, 79, 80, 84, 89, 94, 114, 116, 125, 150, 158, 160, 161, 163, 175, 202, 211, 212, 238, 242, 242, 264, 269, 273, 273, 284, 287, 302, 333, 340, 349, 383, 410, 416, 455, 460, 467, 598, 643, 647, 683]}, "(0, 0, ζ)": {"ζ = 0": [-35, 0, 0, 0, 66, 67, 69, 70, 74, 80, 81, 87, 102, 111, 122, 131, 148, 157, 157, 161, 174, 179, 187, 207, 210, 237, 247, 248, 261, 268, 271, 272, 285, 297, 303, 338, 339, 378, 385, 407, 410, 433, 434, 489, 590, 640, 672, 693], "ζ = 1/4*": [-21, 16, 20, 38, 56, 57, 61, 77, 79, 80, 81, 90, 101, 102, 127, 132, 147, 152, 158, 161, 178, 179, 190, 206, 214, 238, 246, 250, 253, 262, 267, 269, 289, 301, 313, 338, 339, 361, 398, 407, 410, 423, 448, 483, 596, 630, 678, 691], "ζ = 1/2": [25, 25, 39, 39, 50, 50, 70, 70, 79, 79, 88, 88, 97, 97, 131, 131, 146, 146, 159, 159, 179, 179, 197, 197, 231, 231, 242, 242, 259, 259, 265, 265, 296, 296, 338, 338, 338, 338, 407, 407, 414, 414, 467, 467, 611, 611, 686, 686]}}, "density_of_states": {"bin_width_cm-1": 40, "percent_of_modes": [2, 9, 15, 11, 10, 7, 11, 8, 7, 4, 6, 3, 0, 0, 3, 3, 2, 0], "percent_imaginary": 1.1}, "mean_frequency_cm-1": null, "zero_point_energy_meV_per_atom": null, "vibrational_entropy_J_per_K_mol_atoms": null, "isochoric_heat_capacity_J_per_K_mol_atoms": null}, "ground_state": {"method": "r²SCAN", "program": "our DFT code", "energy_above_hull_meV_per_atom": 52, "magnetic_order": "antiferromagnetic"}, "notes_on_the_results": {"notes": ["There are imaginary modes at 3 of the 6 wavevectors that were calculated. The lowest calculated mode is 35i cm⁻¹ at Γ. It has 41% of its kinetic energy on Ba, 38% on N and 20% on La, and moves the atoms mostly along c. N moves furthest. So in r²SCAN the crystal would distort at 0 K, but that functional can invent such a mode in a magnetic metal. In our test it gave a stable ferromagnet (hcp Co) a mode of about 250i cm⁻¹ in two codes, where PBEsol has a real one at 266 cm⁻¹.", "The sums over the modes don't count as values, since they need every mode to be real. With every imaginary mode, which is 1.1% of all, taken as a real one of the same size, the sums over the zone give a mean frequency of 247 cm⁻¹, a zero-point energy of 45.9 meV per atom, and at 298 K an entropy of 28.5 and a heat capacity of 21.6 J/(K·mol of atoms). The lowest gap in the spectrum runs from 489 to 546 cm⁻¹.", "The forces are those of its calculated antiferromagnetic order at 0 K.", "The remaining notes are on the crystal's structure and ground state.", "Without a U, r²SCAN may turn an insulating nitride with moments into a metal: in our tests HSE06 opened a gap of over 0.3 eV in 12 of 40 such metals."]}, "run_times": {"this_property": ["Our DFT code, r²SCAN single point, 130 runs (spin-polarised): from 29 s (16 atoms, 192 k-points) to 7.2 min (32 atoms, 256 k-points) on 16 vCPUs, summing to 5.3 h.", "phonopy, phonon spectrum and thermal properties from given force constants (16 atoms): 3 s on 4 vCPUs (Intel Xeon).", "phonopy, phonon density of states from given force constants (16 atoms): 3 s on 4 vCPUs (Intel Xeon).", "phonopy, phonon dispersion from given force constants (16 atoms): 2 s on 4 vCPUs (Intel Xeon).", "Together these used 85 vCPU-hours."]}}